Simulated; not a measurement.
{"formula": "CrN", "space_group": "Pmmn", "property": "relaxed structure and ground state", "method": {"name": "BEEF-vdW", "program": "VASP 6.6.1", "in_general": "The crystal is relaxed with density functional theory in VASP, a plane-wave PAW code, using BEEF-vdW, a nonlocal van der Waals functional that was trained on molecules, solids and surfaces, with spin. DFT starts from a learned potential's guess (PET-MAD or PET-OMat) where that lies near the starting structure, and from the starting structure too where the guess goes far. A few collinear magnetic orders are tried wherever a moment survives, and the relaxation keeps the starting symmetry unless such an order lowers it. All this is at 0 K, for perfectly ordered crystals, without zero-point energy, spin–orbit coupling or a Hubbard U. VASP gives the energies, forces and stresses, and our own optimiser moves the atoms and the cell, with the stress corrected for the finite cutoff."}, "structure": {"origin_choice": 2, "cell": {"a": 3.004, "b": 4.128, "c": 2.88}, "sites": [["Cr", "2a", 0.25, 0.25, 0.2122], ["N", "2b", 0.25, 0.75, 0.2823]], "relaxed_in": "BEEF-vdW", "starting_structure": "a measured one from the Crystallography Open Database", "before_relaxation": {"space_group": "Fm-3m", "cell": {"a": 4.148}, "sites": [["Cr", "4a", 0, 0, 0], ["N", "4b", 0.5, 0.5, 0.5]]}}, "values": {"volume_Å3_per_atom": 8.93, "density_g_per_cm3": 6.14, "formation_energy_eV_per_atom": -0.455, "band_gap_eV": 0.0, "magnetic_order": "antiferromagnetic", "net_spin_moment_μB_per_formula_unit": 0.0, "largest_atomic_spin_moment_μB": 2.19}, "measured": ["Measured at an unlisted temperature, in space group Fm-3m: a = 4.148 Å (Nolze et al., Mineralogical Magazine, 2006; COD 9016422). The relaxed volume is 0.1% larger. The relaxed crystal is less symmetric than the measured one: its cell's shape differs by strains of up to 2.4%, and its atoms are displaced by up to 0.11 Å. The measured crystal has half as many atoms in its primitive cell."], "notes_on_the_results": {"notes": ["Relaxed CrN: space group Pmmn, 4 atoms in the primitive cell, 8.93 Å³ per atom, 6.14 g/cm³", "The crystal began in space group Fm-3m with 2 atoms in the primitive cell, and lost some of that symmetry.", "Neighbours: Cr has 6 N (4 at 2.07 and 2 at 2.09 Å) and 12 Cr at 2.83 to 3.04 Å [CrN₆ octahedron, angles 86 to 94°]. N has 6 Cr (4 at 2.07 and 2 at 2.09 Å).", "Formation energy: −0.455 eV per atom, from antiferromagnetic bcc Cr (space group Im-3m) and N₂ molecules.", "Magnetism: antiferromagnetic, with no net moment. Spins are opposed in all of the Cr–Cr pairs at 2.83 Å and in all at 2.88 Å. The spins form (001) layers 1.2 to 1.7 Å apart, two up and two down. In the usual cubic axes of the undistorted crystal, they are (110) layers. The pairs that N bridges at over 140° are Cr–N–Cr at 4.13 Å (169°), all parallel; and Cr–N–Cr at 4.16 Å (179°), all opposed. The moments within atomic spheres, whose radii are about 0.4 of each atom's shortest bond and so grow with it, are Cr ±2.19 μB.", "This is the lowest state found from 17 collinear starts. On the structure relaxed from parallel spins, rougher runs with fewer k-points give the states these energies in meV per Cr, by the share of Cr–Cr pairs that are opposed: 2/3 at 2.96 Å and 1/3 at 4.19 Å, −215; 7/12 at 2.96 Å and half at 4.19 Å, −193; half at 2.96 Å and all at 4.19 Å, −190; this order (half at 2.96 Å and 2/3 at 4.19 Å), −187; parallel, 0. With each relaxed and with the full k-points, this state lies 264 meV per Cr below parallel spins. The order that is lowest in the list was relaxed too, and ended clearly higher. The list leaves out further states, from −179 up.", "By our own fit to the orders' energies, the Cr–Cr pairs at 2.96 Å favour opposed spins, yet this order has half of them parallel. So a non-collinear order, which this search leaves out, is likely to be lower on the undistorted crystal, although this order's distortion can make up for that.", "Band gap (BEEF-vdW): none, as the valence and conduction bands overlap, by at least 0.20 eV. The density of states at the Fermi level, averaged over about 0.1 eV, is 0.10 per eV per atom."]}, "run_times": {"this_calculation": ["VASP, BEEF-vdW single point, 26 runs: from 13 s (2 atoms, 6×6×6 k-mesh, spin-polarised, light settings) to 5.7 min (8 atoms, 2,000 k-points, spin-polarised) on 16 vCPUs, summing to 30 min.", "The learned potential PET-OMat, finite-difference Hessian to precondition DFT's relaxation, 10 runs: from 7 s (2 atoms) to 9 s (8 atoms) on 4 vCPUs (AMD EPYC), summing to 81 s.", "VASP, BEEF-vdW relaxation, 10 runs (spin-polarised): from 81 s (2 atoms, 14×14×14 k-mesh, 4 steps) to 13 min (8 atoms, 2,000 k-points, 3 steps) on 16 vCPUs, summing to 57 min.", "VASP, BEEF-vdW single point with band energies (8 atoms, 2,000 k-points, bands at 1,177 k-points, spin-polarised): 24 min on 16 vCPUs (AMD EPYC).", "Together these used 29 vCPU-hours."]}}